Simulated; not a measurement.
{"formula": "La6WO12", "space_group": "R-3", "property": "point defect", "of": {"defect": "Co on W's site"}, "method": {"name": "r²SCAN supercell at one k-point, searched from several starting structures in PBEsol, relaxed in VASP, given its energies by single points in our DFT code, corrected for its size, and set against HSE06's band edges", "program": "VASP 6.6.1 for the supercells' structures, with our DFT code for their energies, our DFT code for the band edges and the permittivity, and pydefect 0.10.1 for the correction", "known_error": "Twenty-nine levels of Ti to Cu, nearly all in tetrahedral semiconductors, were 0.2 eV from measured ones on average, but both in gaps of over 3.5 eV were 0.8 too high; formation energies were 0.5 eV off for Schottky and Frenkel pairs, nearly all in halides, and a like calculation of neutral oxygen vacancies was 0.8 eV off. All those tests but the oxygen vacancies' had VASP's energies for the supercells, and not our DFT code's. The cells weren't relaxed again in our DFT code, which would usually change the energies only slightly. A capture's relaxation and emission peak are more sensitive to that."}, "notes": ["Charges from +3 to −4 were calculated, in a supercell of 57 atoms whose images lie 9.9 Å apart. There, at one mean-value k-point, away from Γ, VASP relaxed 41 defect structures with PBEsol, and then, with r²SCAN, the best at each charge that the defect held. A relaxation stops, often at its first step in the second functional, once it is predicted to gain under 4 meV more in the first or 8 meV in the second, and that gain is counted. One that runs out of steps may have up to 50 meV left. The size correction (after Kumagai and Oba) uses a static permittivity of 20 to 29 by axis.", "The remaining notes are on the crystal's structure and ground state.", "In a wide-gap oxide of Ti, V, Nb, Ta, Mo or W, the gap in r²SCAN is typically 0 to 15% below the measured edge of absorption, by our tests."], "caution": "Some of these results are doubtful; see the notes after them.", "structure": {"cell": {"a": 10.305, "c": 9.935}, "sites": [["La", "18f", 0.0477, 0.7916, 0.6487], ["W", "3a", 0, 0, 0], ["O", "18f", 0.0372, 0.8095, 0.4045], ["O", "18f", 0.04, 0.8649, 0.8937]], "relaxed_in": "r²SCAN", "starting_structure": "a calculated one from the Alexandria database"}, "values": {"host_band_gap_eV": 4.57, "stable_charges": [2, 1, 0, -1, -2, -3, -4], "transition_levels": [{"charges": "+2/+1", "above_valence_band_eV": 1.05, "below_conduction_band_eV": 3.52}, {"charges": "+1/0", "above_valence_band_eV": 1.23, "below_conduction_band_eV": 3.34}, {"charges": "0/-1", "above_valence_band_eV": 1.24, "below_conduction_band_eV": 3.33}, {"charges": "-1/-2", "above_valence_band_eV": 1.8, "below_conduction_band_eV": 2.77}, {"charges": "-2/-3", "above_valence_band_eV": 2.32, "below_conduction_band_eV": 2.25}, {"charges": "-3/-4", "above_valence_band_eV": 3.16, "below_conduction_band_eV": 1.41}], "formation_energy_with_fermi_level_at_valence_band_top_eV": {"+2": 1.14, "+1": 2.19, "0": 3.42, "-1": 4.66, "-2": 6.46, "-3": 8.77, "-4": 11.94}, "formation_energy_with_fermi_level_in_mid_gap_eV": 1.89, "growth_for_these_energies": {"favours_the_defect": "most", "chemical_potentials_from_elements_at_0_K_eV": {"Co": -1.88, "W": -8.03}, "in_equilibrium_with": ["O₂ gas at 1000 K and 1 bar", "solid La₂O₃ from the Materials Project", "solid LaCoO₃ from the Materials Project"]}, "unpaired_electrons": {"+2": 3, "+1": 4, "0": 3, "-1": 2, "-2": null, "-3": 4, "-4": 3}, "capture_of_a_carrier": {"charge_before": -1, "captures": "electron", "zero_phonon_line_eV": 2.77, "relaxation_energy_eV": 0.62, "mean_phonon_energy_meV": 59, "huang_rhys_factor": null, "classical_barrier_to_nonradiative_capture_eV": null, "emission_peak_if_radiative_eV": 2.15, "emission_width_at_300_K_eV": 0.5}}, "ground_state": {"method": "r²SCAN", "program": "our DFT code", "energy_above_hull_meV_per_atom": 0, "magnetic_order": "none"}, "notes_on_the_results": {"notes": ["Aligned by the mean electrostatic potential, HSE06's valence-band top lies 0.66 eV below r²SCAN's, and its conduction-band bottom 0.42 eV above r²SCAN's, whose gap is 3.49 eV with the supercell's settings. These values leave out spin–orbit coupling, which narrows the ground state's gap by 0.10 eV. Unless it is said below, a deep level stays put while those edges move, so its depth changes by that edge's shift.", "The formation energies and levels are from single points in our DFT code with r²SCAN, at the same k-point, on the structures that VASP relaxed: the perfect cell's and the defect's at charges of +3, +2, +1, 0, −1, −2, −3 and −4. The elements' energies are our DFT code's too, as the chemical potentials are. The structures, the spins, the orbitals that decide which states count and the relaxation that follows a capture are VASP's. So are r²SCAN's own gap and band edges above, and the energy by which the perfect crystal traps a carrier, which therefore compares only roughly with the energies here.", "At a charge of −3, with four unpaired electrons and 79% of the atoms' spin on one Co, it has 6 O at 1.93 to 2.27 Å, where W had 6 O at 1.95 Å. At a charge of −2, with one unpaired electron and 89% of the atoms' spin on one Co, it has 6 O at 1.99 Å, where W had 6 O at 1.95 Å. At a charge of −4, with three unpaired electrons and 92% of the atoms' spin on one Co, it has 6 O at 2.19 to 2.30 Å, where W had 6 O at 1.95 Å. At a charge of −1, with two unpaired electrons and 90% of the atoms' spin on one Co, it has 6 O at 1.92 to 1.96 Å, where W had 6 O at 1.95 Å. At a charge of 0, with three unpaired electrons and 62% of the atoms' spin on one Co, it has 6 O at 1.79 to 2.10 Å, where W had 6 O at 1.95 Å.", "At a charge of +3 it or the atoms near it can rearrange, but the best such structure that was found misses being stable by 0.56 eV where it comes nearest: it has 6 O at 1.75 to 2.04 Å, where W had 6 O at 1.95 Å, and lies 0.4 Å off the site, and one O atom has moved 0.7 Å off its site, and two O have formed a bond of 1.45 Å.", "At a charge of −1 the defect can capture an electron from the conduction-band bottom, which frees 2.77 eV. The atoms then move, by 1.2 amu^½ Å in mass-weighted distance, and give 0.62 eV to phonons, so the emission peaks at 2.15 eV. Of that relaxation, 0.36 eV is the correction for the cell's size, mostly for the ions' polarisation beyond it. The motion and its forces are only those within the cell. By the forces that set off that motion, the phonons' mean energy is 59 meV. That makes the band 0.45 eV wide at half its height in the cold, and 0.50 eV at 300 K. The classical barrier to capture and the Huang–Rhys factor are too sensitive to the small forces that were left on the initial structure to be given. Any error in HSE06's gap passes into these energies. Stiff modes rule the phonons' mean energy, so a Huang–Rhys factor made from it would be a lower bound. This isn't the light of a transition within Co's own d or f shells, which wasn't calculated. The electron is taken from its band's edge, though by this method it first traps itself in this crystal, by 0.84 eV, which would lower the zero-phonon line by as much. In our tests in GaN, this method's emission peaks were 0.15 to 0.9 eV too low.", "Where Co has a partly filled d or f shell, its levels are less sure, since r²SCAN misplaces such a shell. The spin isn't settled, since with three unpaired electrons the charge of −2 lies only about 0.02 eV higher than with one.", "These numbers aren't settled, and are only for information. With the Fermi level at the valence-band top, the formation energy came out at 1.70 eV at a charge of +3.", "O₂ is taken as no richer than at 1000 K and 1 bar, and all else is at 0 K. With the Fermi level less than 1.64 eV below the conduction-band bottom its energy is below zero, so it would form until it had pushed the Fermi level back.", "The size correction reaches 1.6 eV, so the energy at a charge of −4 is less sure. The charges +1 and 0 are stable by 0.09 eV at most, which is within this method's error, so they may not all be stable. Its structure at a charge of +2 and +1 isn't described here, and may differ by bonds that are broken or made. Only the nearest neighbours are listed, so longer bonds may be left out. In such a compound of W, HSE06's gap may be too wide as well as too narrow, and the levels' depths err with it. The edges' error also passes into the formation energies of charged states, and of those with a shallow or localised carrier."]}, "run_times": {"this_property": ["Our DFT code, r²SCAN single point, 10 runs: from 10 s (19 atoms, 54 k-points) to 1.7 min (57 atoms, 1 k-point, spin-polarised, charged cell) on 4 vCPUs, summing to 7.8 min.", "Our DFT code, HSE06 single point with band energies (19 atoms, 3×3×3 k-mesh, bands at 3 k-points): 98 s on 16 vCPUs (AMD EPYC).", "Our DFT code, r²SCAN single point with band energies (19 atoms, 81 k-points, bands at 4 k-points): 17 s on 4 vCPUs (AMD EPYC).", "Our DFT code, r²SCAN DFPT Γ-point phonons, permittivity and Born charges with their ground state (19 atoms, 54 k-points, further k-points of its own for the field's response): 55 s on 16 vCPUs (AMD EPYC).", "pydefect, finite-size charge corrections, 49 runs: 2 to 4 s each on 4 vCPUs, summing to 2.1 min.", "Its runs, timed or not, include those on the perfect crystal, and any on an element, but not those behind its hull of competing phases."]}}